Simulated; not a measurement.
{"material": "amorphous Al₁O₁.₂₉N₀.₁₄ on GaAs", "family": "amorphous insulators on silicon, germanium and other cubic channels", "design": {"channel": "GaAs", "host": "Al", "guest": null, "share": 0.2, "nitrogen": 0.1}, "what": "one periodic stack of amorphous Al₁O₁.₂₉N₀.₁₄ and GaAs(001), with two interfaces", "formula": "Al66Ga48As40N10O96", "method": "A stack is periodic, with two abrupt interfaces on GaAs(001), and has no native oxide, interlayer, hydrogen or fixed charge. Both of the channel's faces end in Ga. The insulator has just enough extra anions to take the electrons of the faces' cut bonds. The insulator was melted and quenched between the faces by the learned potential PET-MAD, with every mass set to 25 u, under restraints that keep the channel whole, its back bonds free of anions, the anions apart and the film unpolarised. Then r²SCAN relaxed it for up to about eight steps at one k-point, with the channel's inner planes held, and lined up the two sides by the potentials at their atoms. The insulator's edges are medians over 6 cells of the glass alone, which PET-MAD quenched and r²SCAN relaxed. They are from PBE0 with 1/ε∞ of exact exchange, in one snapshot of PET-MAD's zero-point and 300 K vibrations. The channel's edges are HSE06's at r²SCAN's lattice, with the valence edge raised as spin–orbit coupling raises r²SCAN's. The code is our DFT code, but for the channel's lattice and spin–orbit shift and the glass's ε∞, which are VASP's.", "check_against_measurements": {"summary": "This method failed its check, against internal photoemission from one group on 12 channels and photoemission from seven groups on silicon. Between channels, a change in the insulator's conduction edge over the channel's valence edge was 0.68 eV off (root mean square), where 0.5 was allowed and predicting no change gives 0.70. A change of insulator was 0.69 eV off for electrons, against 0.64, and 0.87 for holes, against 0.92. Without silica, both were about twice as far off as predicting no change. Against internal photoemission, the conduction edges of insulators other than silica lay 0.5 eV too low on silicon, on average, and 0.5 eV too high on germanium. Barriers for holes were 0.7 eV too high on average, and Al₂O₃'s and HfO₂'s on silicon 0.9 to 2.3 eV too high. Nine of the alloy channels weren't compared, SiGe among them. The channel's gap, which the barrier for electrons subtracts, is unchecked, as are the density, the permittivity and the bonds.", "properties": {}}, "caveats": ["The potential feels no long-range field, and it sets where the ions near the interface end up, and so the interface's dipole. Melting eight pairs again in r²SCAN moved their mean barriers by up to 0.7 eV, and the standard errors leave that out.", "A stack has a gap if r²SCAN gives it over 0.3 eV at its one k-point. The others are averaged in, and the mean is unsound if they are the majority.", "By our own rule, a cell is partly crystallised if its cations' strongest Bragg peak is over half a perfect crystal's. Glassy ones have 0.15 to 0.4 of it, and some lie between.", "The hybrid's gaps of these glasses can miss those of real films by about 2 eV either way. Silica's is 9.9 eV against a measured 8.9 (Afanas'ev and Stesmans, 2000)."], "against_photoemission": "This very pair wasn't compared. In the check's Al₂O₃ on GaAs, the insulator's conduction edge over the channel's valence edge is 0.12 eV below one group's measured value, and the barrier for holes is 1.19 eV above what follows from that group's gap of the insulator. Nitrogen moves the valence edge, and this design may miss by another amount.", "this_stack": {"electron_barrier_ev": 2.319, "hole_barrier_ev": 2.927, "r2scan_gap_at_one_k_point_ev": 1.646}, "mean_of_all_stacks": {"electron_barrier_ev": 2.132, "hole_barrier_ev": 3.115, "percent_with_a_gap": 90.0}, "partly_crystallised": false, "strongest_bragg_peak_of_the_cations": 0.166, "mean_atom_of_the_channel_faces": {"bonds_to_insulator_anions": 2.0, "bonds_to_insulator_cations": 0.438, "bonds_along_the_face": 0.0, "share_with_under_four_bonds": 0.0}, "largest_force_left_ev_angstrom": 0.064, "quench_ps": 13.8, "structure_from_learned_potential": {"lattice_angstrom": [[11.336, 0.0, 0.0], [0.0, 11.336, 0.0], [0.0, 0.0, 31.771]], "sites_fractional": [["Ga", 0.0316, 0.0228, 0.4441], ["Ga", 0.2445, 0.2544, 0.441], ["Ga", 0.9882, 0.4956, 0.425], ["Ga", 0.2766, 0.7732, 0.4512], ["Ga", 0.4669, 0.9951, 0.4554], ["Ga", 0.7683, 0.2708, 0.4514], ["Ga", 0.5326, 0.5098, 0.4378], ["Ga", 0.7476, 0.7236, 0.4554], ["As", 0.1294, 0.3721, 0.3924], ["As", 0.3782, 0.1269, 0.402], ["As", 0.1313, 0.8702, 0.4024], ["As", 0.383, 0.6326, 0.4037], ["As", 0.6358, 0.365, 0.3985], ["As", 0.8757, 0.1261, 0.4055], ["As", 0.621, 0.8723, 0.413], ["As", 0.8656, 0.641, 0.396], ["Ga", 0.9951, 0.2437, 0.355], ["Ga", 0.2522, 0.0006, 0.3572], ["Ga", 0.0035, 0.7558, 0.3552], ["Ga", 0.2569, 0.5075, 0.3558], ["Ga", 0.5015, 0.2489, 0.3561], ["Ga", 0.7471, 0.9965, 0.3618], ["Ga", 0.5077, 0.7565, 0.3589], ["Ga", 0.75, 0.5003, 0.3549], ["As", 0.125, 0.125, 0.3122], ["As", 0.375, 0.375, 0.3122], ["As", 0.125, 0.625, 0.3122], ["As", 0.375, 0.875, 0.3122], ["As", 0.625, 0.125, 0.3122], ["As", 0.875, 0.375, 0.3122], ["As", 0.625, 0.625, 0.3122], ["As", 0.875, 0.875, 0.3122], ["Ga", 0.0, 0.0, 0.2676], ["Ga", 0.25, 0.25, 0.2676], ["Ga", 0.0, 0.5, 0.2676], ["Ga", 0.25, 0.75, 0.2676], ["Ga", 0.5, 0.0, 0.2676], ["Ga", 0.75, 0.25, 0.2676], ["Ga", 0.5, 0.5, 0.2676], ["Ga", 0.75, 0.75, 0.2676], ["As", 0.125, 0.375, 0.223], ["As", 0.375, 0.125, 0.223], ["As", 0.125, 0.875, 0.223], ["As", 0.375, 0.625, 0.223], ["As", 0.625, 0.375, 0.223], ["As", 0.875, 0.125, 0.223], ["As", 0.625, 0.875, 0.223], ["As", 0.875, 0.625, 0.223], ["Ga", 0.0, 0.25, 0.1784], ["Ga", 0.25, 0.0, 0.1784], ["Ga", 0.0, 0.75, 0.1784], ["Ga", 0.25, 0.5, 0.1784], ["Ga", 0.5, 0.25, 0.1784], ["Ga", 0.75, 0.0, 0.1784], ["Ga", 0.5, 0.75, 0.1784], ["Ga", 0.75, 0.5, 0.1784], ["As", 0.125, 0.125, 0.1338], ["As", 0.375, 0.375, 0.1338], ["As", 0.125, 0.625, 0.1338], ["As", 0.375, 0.875, 0.1338], ["As", 0.625, 0.125, 0.1338], ["As", 0.875, 0.375, 0.1338], ["As", 0.625, 0.625, 0.1338], ["As", 0.875, 0.875, 0.1338], ["Ga", 0.0023, 0.9948, 0.0894], ["Ga", 0.2428, 0.261, 0.0868], ["Ga", 0.0019, 0.5026, 0.087], ["Ga", 0.2515, 0.7523, 0.0899], ["Ga", 0.4919, 0.0068, 0.089], ["Ga", 0.7529, 0.2492, 0.091], ["Ga", 0.4995, 0.5, 0.0921], ["Ga", 0.7507, 0.7571, 0.0874], ["As", 0.109, 0.3712, 0.0368], ["As", 0.3784, 0.1464, 0.0414], ["As", 0.1482, 0.8938, 0.0458], ["As", 0.3787, 0.6219, 0.0472], ["As", 0.6354, 0.3878, 0.0493], ["As", 0.8721, 0.1197, 0.0472], ["As", 0.6076, 0.8791, 0.0438], ["As", 0.9023, 0.652, 0.0427], ["Ga", 0.9801, 0.2142, 0.9907], ["Ga", 0.2326, 0.057, 0.996], ["Ga", 0.0674, 0.7616, 0.9946], ["Ga", 0.2419, 0.5127, 0.0028], ["Ga", 0.5328, 0.2536, 0.0028], ["Ga", 0.7257, 0.0185, 0.0051], ["Ga", 0.5074, 0.7303, 0.9985], ["Ga", 0.7477, 0.5389, 0.0128], ["O", 0.3524, 0.7114, 0.5894], ["N", 0.2513, 0.3298, 0.4928], ["Al", 0.2237, 0.4409, 0.5946], ["Al", 0.0992, 0.3196, 0.7348], ["N", 0.9951, 0.2946, 0.5333], ["O", 0.5483, 0.3261, 0.949], ["Al", 0.4974, 0.6503, 0.7945], ["O", 0.0156, 0.7558, 0.7539], ["O", 0.4004, 0.1314, 0.767], ["Al", 0.7729, 0.7333, 0.7221], ["O", 0.1636, 0.9603, 0.728], ["O", 0.8376, 0.9375, 0.8807], ["O", 0.7637, 0.941, 0.954], ["O", 0.4715, 0.3438, 0.7895], ["O", 0.2278, 0.1681, 0.8429], ["O", 0.6449, 0.1159, 0.577], ["O", 0.52, 0.7191, 0.8448], ["Al", 0.3886, 0.3642, 0.517], ["O", 0.7854, 0.9382, 0.5337], ["O", 0.8591, 0.7708, 0.6757], ["Al", 0.2309, 0.0189, 0.8509], ["Al", 0.2746, 0.2388, 0.6605], ["Al", 0.96, 0.7012, 0.6414], ["O", 0.2281, 0.0903, 0.6637], ["N", 0.2702, 0.9752, 0.9467], ["Al", 0.3516, 0.9906, 0.662], ["O", 0.038, 0.3074, 0.7902], ["N", 0.732, 0.2301, 0.5055], ["Al", 0.8748, 0.6098, 0.8757], ["N", 0.7748, 0.3688, 0.8033], ["O", 0.8777, 0.1523, 0.8339], ["O", 0.6921, 0.6636, 0.5426], ["Al", 0.7008, 0.163, 0.7174], ["O", 0.8619, 0.7455, 0.4973], ["Al", 0.2298, 0.5716, 0.8393], ["Al", 0.946, 0.0111, 0.8478], ["Al", 0.5013, 0.3694, 0.592], ["O", 0.2374, 0.5331, 0.6406], ["O", 0.5282, 0.0525, 0.5022], ["O", 0.4894, 0.4654, 0.64], ["Al", 0.358, 0.7745, 0.7261], ["Al", 0.6745, 0.9654, 0.5701], ["O", 0.8368, 0.1796, 0.7444], ["Al", 0.6284, 0.5325, 0.6251], ["O", 0.7687, 0.8238, 0.7665], ["Al", 0.8458, 0.662, 0.5478], ["O", 0.656, 0.6659, 0.9866], ["Al", 0.1067, 0.8273, 0.5812], ["Al", 0.8948, 0.0011, 0.617], ["O", 0.0849, 0.0019, 0.8775], ["O", 0.4937, 0.7489, 0.7537], ["O", 0.9886, 0.9246, 0.5822], ["Al", 0.9542, 0.4266, 0.5027], ["O", 0.859, 0.7131, 0.5996], ["Al", 0.269, 0.6991, 0.6382], ["O", 0.7257, 0.5702, 0.8795], ["Al", 0.2042, 0.9843, 0.5129], ["O", 0.153, 0.5301, 0.7202], ["N", 0.959, 0.3635, 0.6998], ["O", 0.0616, 0.1719, 0.7203], ["O", 0.6187, 0.6896, 0.6205], ["O", 0.6852, 0.1305, 0.8939], ["O", 0.3439, 0.5014, 0.9527], ["Al", 0.9262, 0.8787, 0.5271], ["O", 0.8614, 0.1268, 0.5898], ["O", 0.2341, 0.7543, 0.7587], ["O", 0.2348, 0.8917, 0.5579], ["O", 0.986, 0.9086, 0.8078], ["Al", 0.6937, 0.2395, 0.9359], ["O", 0.6127, 0.293, 0.7259], ["O", 0.3162, 0.9232, 0.4761], ["Al", 0.6942, 0.9826, 0.9052], ["O", 0.0729, 0.4007, 0.6123], ["O", 0.1926, 0.3479, 0.6846], ["O", 0.4999, 0.4445, 0.4907], ["O", 0.1359, 0.1368, 0.4668], ["O", 0.3507, 0.9207, 0.8692], ["Al", 0.1387, 0.231, 0.5145], ["O", 0.2309, 0.9578, 0.7998], ["Al", 0.2962, 0.6494, 0.9356], ["Al", 0.8986, 0.7813, 0.7907], ["O", 0.6207, 0.042, 0.7368], ["Al", 0.3735, 0.8811, 0.5883], ["Al", 0.3917, 0.9018, 0.9238], ["O", 0.2872, 0.2828, 0.6076], ["O", 0.4133, 0.4293, 0.7163], ["O", 0.0348, 0.7434, 0.5409], ["O", 0.7421, 0.3333, 0.8929], ["Al", 0.1196, 0.8705, 0.772], ["Al", 0.3968, 0.4244, 0.8266], ["Al", 0.7397, 0.2294, 0.8505], ["Al", 0.5796, 0.5753, 0.8644], ["O", 0.7757, 0.4937, 0.9577], ["O", 0.9679, 0.5632, 0.6624], ["O", 0.7499, 0.9281, 0.619], ["Al", 0.7031, 0.6178, 0.9344], ["O", 0.1805, 0.5551, 0.5578], ["Al", 0.8473, 0.2182, 0.5455], ["O", 0.0199, 0.8631, 0.9479], ["Al", 0.3337, 0.6151, 0.5455], ["Al", 0.5204, 0.3493, 0.6792], ["N", 0.0911, 0.1145, 0.9701], ["O", 0.3902, 0.0392, 0.6073], ["Al", 0.3857, 0.286, 0.7449], ["Al", 0.1223, 0.6397, 0.7579], ["O", 0.3092, 0.8572, 0.64], ["Al", 0.3075, 0.009, 0.754], ["Al", 0.7279, 0.7897, 0.6434], ["Al", 0.5672, 0.7241, 0.5688], ["O", 0.2395, 0.3024, 0.7632], ["O", 0.5852, 0.2791, 0.6316], ["O", 0.8358, 0.712, 0.9197], ["O", 0.8665, 0.6537, 0.8226], ["Al", 0.8909, 0.2594, 0.7892], ["O", 0.4798, 0.6521, 0.5299], ["O", 0.2481, 0.4103, 0.8418], ["O", 0.5537, 0.9139, 0.9006], ["O", 0.614, 0.5498, 0.8054], ["O", 0.5351, 0.8752, 0.5723], ["Al", 0.7757, 0.5364, 0.7925], ["O", 0.4056, 0.7615, 0.9508], ["O", 0.773, 0.1777, 0.6685], ["Al", 0.5973, 0.548, 0.5201], ["O", 0.5509, 0.5877, 0.9217], ["O", 0.1102, 0.5967, 0.8091], ["O", 0.0464, 0.5353, 0.4795], ["N", 0.4644, 0.255, 0.5498], ["O", 0.2258, 0.1197, 0.5421], ["O", 0.4071, 0.2292, 0.6887], ["O", 0.2604, 0.6491, 0.8842], ["Al", 0.7234, 0.213, 0.616], ["Al", 0.8502, 0.4911, 0.6946], ["Al", 0.0738, 0.4506, 0.6679], ["O", 0.1103, 0.744, 0.6282], ["Al", 0.0994, 0.0506, 0.6913], ["O", 0.5308, 0.9443, 0.8044], ["O", 0.2504, 0.681, 0.4986], ["Al", 0.9185, 0.2026, 0.6951], ["O", 0.8089, 0.328, 0.5887], ["Al", 0.1799, 0.2887, 0.8157], ["Al", 0.5923, 0.1725, 0.5276], ["N", 0.405, 0.9307, 0.7149], ["O", 0.3691, 0.5692, 0.8067], ["O", 0.8611, 0.2717, 0.9544], ["O", 0.6542, 0.5903, 0.4674], ["O", 0.8812, 0.3956, 0.4558], ["O", 0.6464, 0.1468, 0.9797], ["N", 0.8019, 0.5822, 0.7388], ["Al", 0.6268, 0.3331, 0.7818], ["Al", 0.876, 0.8566, 0.9285], ["O", 0.6077, 0.4733, 0.5713], ["O", 0.651, 0.8086, 0.6941], ["O", 0.733, 0.4845, 0.6591], ["O", 0.3374, 0.6661, 0.6882], ["O", 0.9668, 0.0475, 0.664], ["Al", 0.1121, 0.6278, 0.5164], ["Al", 0.8563, 0.4032, 0.9222], ["Al", 0.1131, 0.9931, 0.933], ["Al", 0.2968, 0.5115, 0.6941], ["Al", 0.4764, 0.4516, 0.9273], ["Al", 0.9465, 0.3939, 0.5822], ["O", 0.9082, 0.5154, 0.5466], ["O", 0.3662, 0.4597, 0.5635], ["O", 0.4845, 0.4422, 0.8709], ["O", 0.0467, 0.9532, 0.4989], ["Al", 0.5689, 0.8871, 0.7333], ["O", 0.6305, 0.1898, 0.8101], ["Al", 0.491, 0.8712, 0.8496], ["O", 0.1748, 0.6491, 0.9732], ["Al", 0.3498, 0.163, 0.5751], ["Al", 0.5428, 0.0847, 0.7843], ["O", 0.9527, 0.4913, 0.895]]}, "structure_after_r2scan": {"lattice_angstrom": [[11.336, 0.0, 0.0], [0.0, 11.336, 0.0], [0.0, 0.0, 31.771]], "sites_fractional": [["Ga", 0.0263, 0.017, 0.4443], ["Ga", 0.2338, 0.2525, 0.4412], ["Ga", 0.9816, 0.4909, 0.4252], ["Ga", 0.2716, 0.7661, 0.4515], ["Ga", 0.4584, 0.9884, 0.4554], ["Ga", 0.7617, 0.2632, 0.4514], ["Ga", 0.5251, 0.5029, 0.4379], ["Ga", 0.7399, 0.7151, 0.4565], ["As", 0.1249, 0.3718, 0.3918], ["As", 0.3725, 0.1255, 0.4029], ["As", 0.1283, 0.8666, 0.4025], ["As", 0.3798, 0.6292, 0.4038], ["As", 0.6316, 0.3607, 0.3984], ["As", 0.8711, 0.1203, 0.4054], ["As", 0.6151, 0.8678, 0.4138], ["As", 0.8611, 0.6382, 0.3964], ["Ga", 0.9912, 0.2397, 0.3555], ["Ga", 0.2497, 0.9983, 0.3575], ["Ga", 0.0006, 0.7528, 0.3556], ["Ga", 0.2551, 0.506, 0.3558], ["Ga", 0.4974, 0.2451, 0.3562], ["Ga", 0.7429, 0.9928, 0.3618], ["Ga", 0.5053, 0.7537, 0.359], ["Ga", 0.7467, 0.497, 0.3552], ["As", 0.125, 0.125, 0.3122], ["As", 0.375, 0.375, 0.3122], ["As", 0.125, 0.625, 0.3122], ["As", 0.375, 0.875, 0.3122], ["As", 0.625, 0.125, 0.3122], ["As", 0.875, 0.375, 0.3122], ["As", 0.625, 0.625, 0.3122], ["As", 0.875, 0.875, 0.3122], ["Ga", 0.0, 0.0, 0.2676], ["Ga", 0.25, 0.25, 0.2676], ["Ga", 0.0, 0.5, 0.2676], ["Ga", 0.25, 0.75, 0.2676], ["Ga", 0.5, 0.0, 0.2676], ["Ga", 0.75, 0.25, 0.2676], ["Ga", 0.5, 0.5, 0.2676], ["Ga", 0.75, 0.75, 0.2676], ["As", 0.125, 0.375, 0.223], ["As", 0.375, 0.125, 0.223], ["As", 0.125, 0.875, 0.223], ["As", 0.375, 0.625, 0.223], ["As", 0.625, 0.375, 0.223], ["As", 0.875, 0.125, 0.223], ["As", 0.625, 0.875, 0.223], ["As", 0.875, 0.625, 0.223], ["Ga", 0.0, 0.25, 0.1784], ["Ga", 0.25, 0.0, 0.1784], ["Ga", 0.0, 0.75, 0.1784], ["Ga", 0.25, 0.5, 0.1784], ["Ga", 0.5, 0.25, 0.1784], ["Ga", 0.75, 0.0, 0.1784], ["Ga", 0.5, 0.75, 0.1784], ["Ga", 0.75, 0.5, 0.1784], ["As", 0.125, 0.125, 0.1338], ["As", 0.375, 0.375, 0.1338], ["As", 0.125, 0.625, 0.1338], ["As", 0.375, 0.875, 0.1338], ["As", 0.625, 0.125, 0.1338], ["As", 0.875, 0.375, 0.1338], ["As", 0.625, 0.625, 0.1338], ["As", 0.875, 0.875, 0.1338], ["Ga", 0.0034, 0.9938, 0.0891], ["Ga", 0.2422, 0.2598, 0.0867], ["Ga", 0.0023, 0.501, 0.087], ["Ga", 0.2516, 0.7516, 0.0898], ["Ga", 0.492, 0.0053, 0.0887], ["Ga", 0.7533, 0.2478, 0.0909], ["Ga", 0.5003, 0.4986, 0.0919], ["Ga", 0.7507, 0.7555, 0.0873], ["As", 0.1049, 0.3655, 0.0368], ["As", 0.3756, 0.1414, 0.0414], ["As", 0.1479, 0.8915, 0.0452], ["As", 0.3768, 0.6193, 0.0473], ["As", 0.6339, 0.3833, 0.0489], ["As", 0.8692, 0.1146, 0.047], ["As", 0.6047, 0.8726, 0.0438], ["As", 0.9006, 0.6494, 0.0423], ["Ga", 0.9755, 0.2059, 0.9898], ["Ga", 0.2314, 0.051, 0.9946], ["Ga", 0.0633, 0.7561, 0.9951], ["Ga", 0.2389, 0.5068, 0.0042], ["Ga", 0.5309, 0.2461, 0.0033], ["Ga", 0.7232, 0.0102, 0.0049], ["Ga", 0.5051, 0.7234, 0.9976], ["Ga", 0.7467, 0.5332, 0.0123], ["O", 0.3468, 0.6981, 0.5906], ["N", 0.2402, 0.324, 0.4939], ["Al", 0.2132, 0.4302, 0.5941], ["Al", 0.0894, 0.3127, 0.7345], ["N", 0.9841, 0.2832, 0.5329], ["O", 0.5436, 0.3163, 0.9492], ["Al", 0.4865, 0.6344, 0.7947], ["O", 0.0056, 0.7391, 0.7543], ["O", 0.3887, 0.1176, 0.767], ["Al", 0.7599, 0.7191, 0.7228], ["O", 0.1509, 0.9464, 0.7284], ["O", 0.8309, 0.9262, 0.8806], ["O", 0.7572, 0.9303, 0.9538], ["O", 0.4606, 0.3296, 0.7899], ["O", 0.2154, 0.1551, 0.842], ["O", 0.6362, 0.1036, 0.5766], ["O", 0.5118, 0.7059, 0.8445], ["Al", 0.3796, 0.355, 0.5172], ["O", 0.779, 0.9243, 0.5342], ["O", 0.844, 0.7551, 0.6755], ["Al", 0.2214, 0.0062, 0.8503], ["Al", 0.2646, 0.2257, 0.6603], ["Al", 0.9487, 0.6887, 0.6413], ["O", 0.2182, 0.0777, 0.665], ["N", 0.266, 0.9686, 0.945], ["Al", 0.341, 0.9774, 0.6632], ["O", 0.0269, 0.2988, 0.7899], ["N", 0.7222, 0.2196, 0.5049], ["Al", 0.8682, 0.5976, 0.875], ["N", 0.7638, 0.3533, 0.8037], ["O", 0.869, 0.1391, 0.8332], ["O", 0.6801, 0.6547, 0.5428], ["Al", 0.6911, 0.1499, 0.7168], ["O", 0.855, 0.7324, 0.4981], ["Al", 0.2203, 0.5582, 0.8409], ["Al", 0.9381, 0.9987, 0.8471], ["Al", 0.4913, 0.3583, 0.5923], ["O", 0.2233, 0.5197, 0.6411], ["O", 0.521, 0.0396, 0.5027], ["O", 0.481, 0.4534, 0.6406], ["Al", 0.3467, 0.7593, 0.7263], ["Al", 0.6667, 0.9529, 0.5699], ["O", 0.8266, 0.1667, 0.744], ["Al", 0.6195, 0.521, 0.6256], ["O", 0.7589, 0.809, 0.7673], ["Al", 0.8329, 0.6484, 0.5476], ["O", 0.6536, 0.6587, 0.9862], ["Al", 0.0987, 0.8164, 0.5822], ["Al", 0.8857, 0.9901, 0.6173], ["O", 0.0761, 0.9897, 0.8774], ["O", 0.4814, 0.7319, 0.7538], ["O", 0.9823, 0.915, 0.5831], ["Al", 0.9468, 0.4161, 0.5022], ["O", 0.857, 0.7008, 0.5978], ["Al", 0.2588, 0.6854, 0.6389], ["O", 0.7187, 0.5591, 0.8794], ["Al", 0.1975, 0.9697, 0.5145], ["O", 0.1435, 0.5099, 0.7238], ["N", 0.9488, 0.3512, 0.6988], ["O", 0.052, 0.1622, 0.7208], ["O", 0.6102, 0.6788, 0.6214], ["O", 0.6787, 0.1195, 0.8939], ["O", 0.3398, 0.4934, 0.9546], ["Al", 0.9213, 0.8665, 0.5279], ["O", 0.8525, 0.1142, 0.5895], ["O", 0.2233, 0.7397, 0.7591], ["O", 0.2281, 0.8793, 0.5592], ["O", 0.9767, 0.8936, 0.8079], ["Al", 0.6871, 0.229, 0.9354], ["O", 0.6024, 0.2797, 0.7259], ["O", 0.3077, 0.9163, 0.4764], ["Al", 0.6886, 0.9715, 0.9045], ["O", 0.0615, 0.3888, 0.6107], ["O", 0.1823, 0.3357, 0.6837], ["O", 0.4905, 0.4352, 0.4903], ["O", 0.1212, 0.1388, 0.4645], ["O", 0.3448, 0.9103, 0.8675], ["Al", 0.1287, 0.2206, 0.5143], ["O", 0.2198, 0.9428, 0.7998], ["Al", 0.2922, 0.6405, 0.9365], ["Al", 0.8891, 0.7665, 0.7908], ["O", 0.6098, 0.0304, 0.7362], ["Al", 0.3657, 0.8694, 0.5896], ["Al", 0.3864, 0.8926, 0.922], ["O", 0.2767, 0.2706, 0.6074], ["O", 0.402, 0.4152, 0.7163], ["O", 0.0327, 0.7391, 0.5395], ["O", 0.7349, 0.3225, 0.8926], ["Al", 0.1087, 0.855, 0.772], ["Al", 0.3869, 0.4098, 0.8275], ["Al", 0.7309, 0.2193, 0.8498], ["Al", 0.572, 0.5626, 0.8645], ["O", 0.772, 0.4843, 0.9577], ["O", 0.9617, 0.553, 0.6636], ["O", 0.7403, 0.9172, 0.6195], ["Al", 0.698, 0.6074, 0.9339], ["O", 0.1718, 0.5476, 0.5579], ["Al", 0.8374, 0.2049, 0.545], ["O", 0.0136, 0.856, 0.9487], ["Al", 0.3247, 0.6048, 0.5458], ["Al", 0.5089, 0.3358, 0.6793], ["N", 0.0882, 0.1075, 0.9699], ["O", 0.3795, 0.0276, 0.6081], ["Al", 0.3744, 0.2729, 0.7452], ["Al", 0.1127, 0.624, 0.7598], ["O", 0.3001, 0.844, 0.6409], ["Al", 0.2952, 0.9951, 0.7541], ["Al", 0.7113, 0.7832, 0.6458], ["Al", 0.5545, 0.7116, 0.5698], ["O", 0.2287, 0.2903, 0.7633], ["O", 0.5741, 0.2659, 0.6316], ["O", 0.8314, 0.7011, 0.919], ["O", 0.8564, 0.6381, 0.8219], ["Al", 0.8814, 0.2461, 0.7885], ["O", 0.4695, 0.6418, 0.5296], ["O", 0.2378, 0.3965, 0.8428], ["O", 0.548, 0.9037, 0.8985], ["O", 0.6037, 0.5348, 0.806], ["O", 0.526, 0.8636, 0.5734], ["Al", 0.7646, 0.5208, 0.7921], ["O", 0.401, 0.7544, 0.9503], ["O", 0.7633, 0.1652, 0.6681], ["Al", 0.5872, 0.5384, 0.5203], ["O", 0.5452, 0.5766, 0.9222], ["O", 0.1, 0.5868, 0.8116], ["O", 0.0388, 0.5267, 0.4799], ["N", 0.4554, 0.2443, 0.5497], ["O", 0.2181, 0.1083, 0.541], ["O", 0.3963, 0.216, 0.6889], ["O", 0.2536, 0.6364, 0.8854], ["Al", 0.7128, 0.2006, 0.6158], ["Al", 0.8416, 0.4792, 0.6942], ["Al", 0.0624, 0.4354, 0.6658], ["O", 0.1008, 0.7321, 0.6288], ["Al", 0.0884, 0.0398, 0.6924], ["O", 0.5222, 0.9269, 0.8008], ["O", 0.2445, 0.6714, 0.4983], ["Al", 0.9093, 0.1908, 0.695], ["O", 0.7966, 0.3146, 0.5878], ["Al", 0.1683, 0.2773, 0.8154], ["Al", 0.5831, 0.1615, 0.5276], ["N", 0.3932, 0.9162, 0.7159], ["O", 0.3585, 0.5548, 0.8079], ["O", 0.8552, 0.261, 0.9538], ["O", 0.646, 0.5821, 0.4676], ["O", 0.8755, 0.3875, 0.4548], ["O", 0.643, 0.1385, 0.9804], ["N", 0.7883, 0.567, 0.7385], ["Al", 0.6159, 0.3189, 0.7819], ["Al", 0.8704, 0.8458, 0.9283], ["O", 0.5963, 0.464, 0.5717], ["O", 0.6378, 0.7985, 0.6961], ["O", 0.728, 0.472, 0.6574], ["O", 0.3238, 0.6504, 0.6888], ["O", 0.9568, 0.0369, 0.6644], ["Al", 0.1054, 0.6203, 0.516], ["Al", 0.8496, 0.3919, 0.9217], ["Al", 0.1075, 0.9851, 0.9328], ["Al", 0.2829, 0.4952, 0.6949], ["Al", 0.4696, 0.4413, 0.928], ["Al", 0.9334, 0.3811, 0.5813], ["O", 0.8961, 0.5027, 0.5458], ["O", 0.3565, 0.4491, 0.5642], ["O", 0.4751, 0.4308, 0.8717], ["O", 0.0403, 0.9472, 0.4992], ["Al", 0.5553, 0.8747, 0.7362], ["O", 0.6188, 0.1751, 0.8105], ["Al", 0.4839, 0.8581, 0.8478], ["O", 0.1726, 0.6437, 0.975], ["Al", 0.3411, 0.1513, 0.5751], ["Al", 0.5322, 0.0723, 0.7835], ["O", 0.946, 0.4794, 0.8945]]}, "definitions": "The barrier for holes is the channel's valence edge less the insulator's, and that for electrons is the insulator's conduction edge less the channel's. By our own rule, the glass's valence edge passes over one filled level for every 20 anions, which in oxides usually puts it 0.2 to 0.7 eV under the highest, and with nitrogen can put it further. Its conduction edge passes over up to as many empty levels that are spread over fewer than ten atoms.", "run_times": ["r²SCAN and HSE06 on the channel's crystal in our DFT code (8 atoms): 46 s on 16 vCPUs (Intel Xeon).", "melt, quench and vibrations of the glass with PET-MAD, 6 runs (124 atoms): 1,336 to 3,092 s each on 4 vCPUs (AMD EPYC, Intel Xeon).", "r²SCAN relaxation of the glass in our DFT code, 6 runs (124 atoms): 96 to 401 s each on 16 vCPUs (AMD EPYC, Intel Xeon).", "levels of the glass in our DFT code, once with HSE06 and twice with dielectric-dependent PBE0, 6 runs (124 atoms): 102 to 258 s each on 16 vCPUs (AMD EPYC, Intel Xeon).", "melt and quench of the insulator on the channel with PET-MAD, 10 runs (260 atoms): 864 to 1,653 s each on 16 vCPUs (AMD EPYC, Intel Xeon).", "r²SCAN relaxation of the stack in our DFT code, 10 runs (260 atoms): 162 to 872 s each on 16 vCPUs (Intel Xeon)."]}